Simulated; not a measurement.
{"formula": "Mg2RhIr2Zn5", "space_group": "P4/mbm", "property": "optical response and colour of a metal", "method": {"name": "r²SCAN", "program": "dft", "known_error": "In our tests on 21 metals, its reflectance near 633 nm missed the measured one by 4 percentage points in the median, but by 19 to 28 in copper, TiN and AuAl₂, and in an earlier test by 38 in VN."}, "notes": ["The spectrum is that of independent particles, without local fields or spin–orbit coupling. The free electrons' damping isn't calculated, but taken as 0.1 eV. The transitions between bands are smeared by 0.1 eV, and their lifetimes, which would smooth peaks and dips, are left out.", "A reflectance is a flat surface's at normal incidence, and the colour is that of its mirror reflection in daylight. They and ε are means over polarisations. The film is free-standing and has that mean ε, and the sunlight is AM1.5G. The sphere is far smaller than the wavelength, and a value for a range is a mean over photon energy.", "The lowest plasmon is taken as the first energy at which ε₁ rises through zero with an ε₂ under 2, or under 5 if that zero is sharp. The strongest peak of energy loss can lie far higher. Over 8 eV ε₁ often grazes zero, so the plasmon can be many eV wide, and another zero could have counted. Its energy hasn't been tested against measurement."], "values": {"unscreened_plasma_energy_of_free_electrons_eV": 3.87, "least_unscreened_plasma_energy_over_polarisations_eV": 2.79, "polarisation_of_plasmon_and_onset": "along c", "lowest_plasmon_eV": 14.83, "interband_onset_eV": null, "reflectance_percent": {"450 nm": 43, "550 nm": 45, "633 nm": 45, "650 nm": 46}, "permittivity_at_633_nm": {"ε1": 1.7, "ε2": 14}, "interband_ε2": {"0.5 eV": 88, "0.75 eV": 40, "1 eV": 21, "1.25 eV": 15, "1.5 eV": 16, "2 eV": 13, "3 eV": 12, "5 eV": 8.5}, "colour_CIELAB": {"L*": 73, "a*": 0, "b*": 2, "C*": 2}, "sunlight_absorbed_by_an_opaque_piece_percent": 45, "daylight_through_a_10_nm_film_percent": 33, "width_of_hyperbolic_range_eV": 0.0, "absorption_of_a_small_sphere_in_water_um2_per_um3": {"400 to 700 nm": 18, "700 to 1350 nm": 7.2}, "mean_interband_ε2_from_800_to_2500_nm": 30}, "structure": {"cell": {"a": 8.901, "c": 3.889}, "sites": [["Mg", "4g", 0.1702, 0.6702, 0], ["Rh", "2a", 0, 0, 0], ["Ir", "4g", 0.3737, 0.8737, 0], ["Zn", "2c", 0, 0.5, 0.5], ["Zn", "8j", 0.0705, 0.1946, 0.5]], "relaxed_in": "r²SCAN", "starting_structure": "a calculated one from the Alexandria database"}, "ground_state": {"method": "r²SCAN", "program": "dft", "energy_above_hull_meV_per_atom": 78, "magnetic_order": "none"}, "notes_on_the_results": {"notes": ["The free electrons' plasma energy is 3.87 eV (2.8 across c and 5.4 along c). The plasmon is given for light polarised along c, where the crystal conducts best. That polarisation's ε₁ first rises through zero at 1.98 eV, but with an ε₂ of 9.3 that is too damped to count as a plasmon. The lowest zero that is sharp, or has little loss, is the plasmon at 14.83 eV.", "For light polarised along c, the ε₂ of the transitions between bands is already over 1 at 0.3 eV, the lowest energy that is looked at, so no onset is given. A clear window, in which it stays under 1 just above the plasmon, is looked for only where the plasmon lies under 5 eV.", "At 633 nm, by axis, ε is 2.8 + 16i across c and −0.49 + 9.2i along c. Depending on the polarisation, it reflects 47% across c and 42% along c, a contrast of 5 points.", "The absorption of a small sphere of it in water has no strong, clear peak between 0.5 and 5 eV, but rises to 62 μm² per μm³ by 5 eV. The sphere's plasmon needs ε₁ near −3.5 and a small ε₂.", "From 3.02 eV to 4.47 eV, ε₁ is negative for one polarisation and positive for another, and that is the widest of several such stretches. But to count as hyperbolic it has to be larger in size than ε₂ in both, and no such range is 0.05 eV wide. Within that stretch it comes nearest at 4.06 eV, where ε is 3.8 + 12i across c and −3.9 + 12i along c."]}, "run_times": {"this_property": ["r²SCAN single point with independent-particle optics (20 atoms, 192 k-points, 96-point k-mesh for the optics, 257 bands, k·p interpolation between the k-points): 5.7 min on 4 vCPUs (Intel Xeon)."]}}